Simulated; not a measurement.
{"material": "amorphous Al₅₁Zr₂₉Hf₂₀ oxide", "family": "amorphous high-κ oxides", "design": {"base": "Al", "second": "Hf", "second_percent": 20, "third": "Zr", "third_percent": 29, "fourth": null, "fourth_percent": 0, "nitrogen": 0}, "nominal_atomic_percent": {"Al": 18.58, "Hf": 7.29, "O": 63.57, "Zr": 10.56}, "method": "One cell of this glass, which learned potentials quenched from the melt and DFT then relaxed. One cell's values scatter about the glass's. Springs kept the hot anions from pairing. So fast a quench leaves more disorder than a real glass has, and the composition may really crystallise or unmix. VASP then calculated the cells in r²SCAN+rVV10 at one k-point, without spin. A cell counts as relaxed if no force is over 0.15 eV/Å. A learned potential proposes how the ions follow a strain or a field, and directions in which it slides are pinned. That can leave one cell's modulus a fifth too high. The moduli are Voigt's averages, an upper bound. Neighbours are counted within 1.32 times the cation's usual distance to its three nearest anions, and their means are over the cations. The mean bond length averages each kind of bond's median. The formation energy is from the elements' crystals and molecules, whose runs had their own cutoff and k-meshes, with no correction. The electrons' responses are plain r²SCAN's. The spectrum is of independent electrons on a finer mesh, with the empty bands raised by HSE06's shift. Tauc's line is fitted where α is 30,000 to 200,000 per cm, and no gap is given where it ends well below the cells' lowest transitions. The index is at 633 nm, from ε∞ in a finite field, with that spectrum's dispersion.", "check_against_measurements": {"summary": "Against measurements on dense films and bulk glasses of oxides and oxynitrides, this method's mean error, and its root-mean-square error in a change, were: density 1% low and 5% (45 cases); Young's modulus 18% low and 21% (29 cases); index 1% high and 3% (34 cases); dielectric constant κ 3% low and 37% (76 cases); Tauc gap 13% low and 23% (31 cases, and 1 with no value). Over amorphous materials of all sorts, they were 1% high and 2% for 50 bond lengths, and 1% high and 13% for 53 coordination numbers. No formation energy or thermal conductivity was compared.", "properties": {"density": {"bar": "met", "least_change_taken_as_resolved": "12%"}, "Young's modulus": {"bar": "missed, with an error in a change of 21% (23% among films), against a bar of 11% and 64% for predicting no change", "least_change_taken_as_resolved": "26%"}, "refractive index": {"bar": "missed, with an error in a change of 4.1% among films, against a bar of 3.5% and 19% for predicting no change", "least_change_taken_as_resolved": "7%"}, "dielectric constant κ": {"bar": "missed, with an error in a change of 37% (45% among films), against a bar of 15% and 90% for predicting no change", "least_change_taken_as_resolved": "57%"}, "Tauc gap": {"bar": "missed, with an error in a change of 23%, against a bar of 9% and 39% for predicting no change", "least_change_taken_as_resolved": "26%"}, "mean bond length": {"bar": "missed, with an error in a change of 2.7% among films, against a bar of 2% and 22% for predicting no change", "least_change_taken_as_resolved": "4%"}, "mean coordination number": {"bar": "missed, with an error in a change of 13% (15% among films), against a bar of 10% and 69% for predicting no change", "least_change_taken_as_resolved": "17%"}}}, "atoms_in_the_cell": {"Al": 18, "Hf": 7, "O": 63, "Zr": 11}, "density_g_per_cm3": 5.189, "youngs_modulus_gpa": 137.276, "mean_coordination": 5.194, "mean_bond_length_angstrom": 1.975, "formation_energy_ev_per_atom": -3.447, "bulk_modulus_gpa": 126.43, "shear_modulus_gpa": 52.037, "failures": [], "structure_from_the_learned_potential": {"cubic_cell_side_angstrom": 10.625, "positions_angstrom": {"Al": [[2.112, 9.49, 2.719], [4.262, 9.656, 9.647], [7.133, 2.499, 6.181], [9.096, 7.47, 4.122], [0.055, 10.074, 0.136], [6.337, 0.51, 7.801], [5.928, 10.202, 5.082], [2.34, 7.446, 7.887], [3.16, 0.69, 4.596], [5.184, 4.715, 6.185], [6.959, 5.878, 3.246], [0.768, 8.101, 5.454], [0.888, 5.91, 3.098], [10.227, 4.432, 10.157], [0.35, 2.837, 1.907], [7.114, 8.709, 9.339], [4.922, 6.648, 9.397], [3.731, 9.321, 6.512]], "Hf": [[10.147, 7.316, 8.587], [9.148, 7.403, 1.11], [5.613, 8.775, 1.808], [2.398, 3.952, 4.616], [9.919, 4.461, 6.979], [7.142, 7.075, 6.652], [2.312, 7.42, 0.668]], "O": [[0.045, 6.672, 4.431], [3.54, 6.131, 8.428], [6.274, 4.934, 7.569], [0.749, 8.289, 7.282], [3.167, 0.489, 9.555], [10.6, 0.634, 6.694], [0.841, 5.606, 7.729], [2.974, 0.353, 2.85], [10.239, 1.684, 3.016], [6.099, 2.28, 7.654], [4.06, 3.524, 9.76], [1.324, 4.488, 10.122], [9.637, 3.487, 8.721], [3.504, 4.238, 6.286], [3.372, 8.237, 2.404], [6.156, 3.584, 5.188], [9.583, 8.469, 5.541], [7.203, 8.289, 0.478], [7.441, 1.822, 2.944], [8.141, 0.559, 8.313], [6.189, 4.489, 2.517], [0.51, 3.851, 5.538], [2.462, 5.964, 3.956], [5.628, 7.051, 2.939], [4.854, 2.375, 1.411], [3.35, 8.933, 8.219], [6.154, 7.468, 8.478], [7.162, 0.74, 5.951], [9.209, 0.247, 4.656], [0.876, 4.186, 2.909], [1.933, 1.973, 4.658], [1.681, 2.112, 1.072], [7.262, 2.596, 10.164], [1.359, 9.143, 4.189], [9.887, 8.606, 10.228], [3.076, 5.709, 1.168], [7.05, 8.876, 5.822], [4.269, 7.932, 10.458], [5.305, 6.393, 5.629], [5.681, 5.404, 10.414], [3.853, 3.722, 3.295], [4.634, 10.159, 0.799], [5.161, 10.298, 6.815], [8.815, 2.959, 6.037], [6.568, 9.881, 3.168], [8.418, 8.493, 8.105], [8.894, 6.137, 7.266], [4.396, 9.185, 4.772], [9.098, 8.677, 2.733], [2.649, 0.055, 6.202], [7.758, 6.426, 4.757], [8.492, 6.134, 2.437], [1.462, 9.521, 1.06], [1.816, 2.562, 7.834], [9.26, 0.335, 0.802], [1.474, 7.428, 9.514], [2.768, 7.701, 6.074], [0.248, 0.534, 9.416], [4.89, 1.116, 4.531], [9.782, 3.183, 0.658], [0.562, 6.906, 1.676], [5.983, 10.067, 9.22], [9.478, 6.027, 10.137]], "Zr": [[3.328, 1.177, 0.913], [8.835, 10.09, 6.508], [10.502, 1.868, 5.033], [5.71, 2.573, 3.36], [3.956, 7.26, 4.315], [2.454, 4.305, 8.594], [8.572, 0.228, 2.789], [1.716, 0.675, 7.97], [8.997, 1.725, 9.826], [4.512, 4.431, 1.276], [6.003, 3.686, 9.166]]}}, "structure_relaxed_by_dft": {"cubic_cell_side_angstrom": 10.624, "positions_angstrom": {"Al": [[2.119, 9.486, 2.714], [4.26, 9.645, 9.647], [7.13, 2.503, 6.188], [9.094, 7.478, 4.132], [0.053, 10.074, 0.136], [6.327, 0.508, 7.802], [5.927, 10.199, 5.079], [2.335, 7.431, 7.891], [3.152, 0.685, 4.596], [5.182, 4.724, 6.185], [6.96, 5.87, 3.237], [0.772, 8.1, 5.462], [0.878, 5.905, 3.106], [10.232, 4.435, 10.15], [0.351, 2.834, 1.907], [7.12, 8.716, 9.342], [4.925, 6.652, 9.394], [3.732, 9.307, 6.514]], "Hf": [[10.147, 7.327, 8.586], [9.148, 7.394, 1.111], [5.612, 8.762, 1.807], [2.401, 3.95, 4.619], [9.93, 4.478, 6.967], [7.141, 7.076, 6.65], [2.306, 7.412, 0.671]], "O": [[0.039, 6.667, 4.44], [3.549, 6.128, 8.426], [6.277, 4.945, 7.564], [0.75, 8.316, 7.288], [3.164, 0.478, 9.544], [10.597, 0.646, 6.692], [0.85, 5.629, 7.716], [2.976, 0.353, 2.85], [10.244, 1.679, 3.015], [6.089, 2.281, 7.657], [4.058, 3.513, 9.759], [1.329, 4.51, 10.105], [9.649, 3.498, 8.71], [3.505, 4.24, 6.293], [3.376, 8.233, 2.401], [6.146, 3.582, 5.195], [9.581, 8.469, 5.548], [7.199, 8.29, 0.483], [7.441, 1.818, 2.959], [8.133, 0.564, 8.311], [6.19, 4.48, 2.513], [0.518, 3.86, 5.53], [2.449, 5.958, 3.968], [5.623, 7.04, 2.935], [4.853, 2.364, 1.42], [3.365, 8.91, 8.22], [6.159, 7.474, 8.479], [7.156, 0.746, 5.953], [9.209, 0.25, 4.657], [0.874, 4.182, 2.909], [1.933, 1.971, 4.66], [1.69, 2.122, 1.078], [7.269, 2.602, 10.157], [1.371, 9.125, 4.184], [9.878, 8.609, 10.233], [3.081, 5.712, 1.191], [7.052, 8.878, 5.811], [4.268, 7.926, 10.462], [5.301, 6.399, 5.623], [5.676, 5.407, 10.41], [3.855, 3.731, 3.292], [4.626, 10.149, 0.802], [5.162, 10.282, 6.815], [8.809, 2.976, 6.044], [6.559, 9.873, 3.174], [8.421, 8.504, 8.109], [8.895, 6.15, 7.264], [4.388, 9.178, 4.774], [9.09, 8.671, 2.738], [2.646, 0.042, 6.2], [7.756, 6.428, 4.749], [8.489, 6.112, 2.42], [1.465, 9.519, 1.057], [1.812, 2.561, 7.823], [9.268, 0.346, 0.8], [1.473, 7.431, 9.513], [2.753, 7.689, 6.076], [0.248, 0.526, 9.407], [4.882, 1.111, 4.541], [9.791, 3.185, 0.652], [0.559, 6.905, 1.684], [5.979, 10.063, 9.221], [9.482, 6.029, 10.132]], "Zr": [[3.329, 1.167, 0.902], [8.831, 10.098, 6.507], [10.494, 1.881, 5.032], [5.704, 2.57, 3.365], [3.944, 7.258, 4.308], [2.466, 4.3, 8.584], [8.574, 0.228, 2.788], [1.711, 0.666, 7.961], [9.007, 1.731, 9.813], [4.51, 4.423, 1.277], [6.007, 3.693, 9.167]]}}, "run_times": ["melt and quench on the learned potential PET-MAD-S 1.6 (with VASP's single points, to correct its pressure), 6 runs (96 to 99 atoms): 3,174 to 14,586 s each on 4 vCPUs (AMD EPYC, Intel Xeon).", "r²SCAN+rVV10 relaxation in VASP, 6 runs (96 to 99 atoms): 242 to 354 s each on 16 vCPUs (AMD EPYC).", "r²SCAN response to a field in VASP, 4 runs (96 to 99 atoms): 1,216 to 1,468 s each on 16 vCPUs (AMD EPYC).", "r²SCAN+rVV10 force constants in VASP, 4 runs (96 to 99 atoms): 488 to 657 s each on 16 vCPUs (AMD EPYC).", "r²SCAN+rVV10 elastic constants in VASP, 6 runs (96 to 99 atoms): 667 to 2,979 s each on 16 vCPUs (AMD EPYC, Intel Xeon).", "HSE06 levels in VASP, 4 runs (96 to 99 atoms): 133 to 236 s each on 16 vCPUs (AMD EPYC, Intel Xeon).", "r²SCAN optical spectrum in VASP, 4 runs (96 to 99 atoms): 586 to 1,204 s each on 16 vCPUs (AMD EPYC, Intel Xeon)."]}